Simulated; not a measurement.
{"formula": "CuNiSe3", "space_group": "C2/m", "property": "Bader charges", "method": {"name": "r²SCAN, with Bader's analysis of the density", "program": "our DFT code", "known_error": "In our tests on over 100 crystals, our DFT code's and VASP's mean charges of an element differed by 0.01 e in the median, and by about 0.3 e at most, in perchlorates, where our DFT code's match a calculation with all the electrons."}, "notes": ["Sites are numbered by element in the order of the structure's list, and are given only where an element's atoms differ by 0.05 e or more.", "A Bader charge is not an oxidation state: in a salt it's usually smaller, and in an alloy it also counts how the atoms share the space.", "Our own script averages the atoms' charges, and gives any maximum of the density on a bond between two like atoms of a non-metal or metalloid to those atoms.", "Electrons between the atoms, as in an electride, count as an atom's unless the density has a maximum there."], "structure": {"cell": {"a": 11.403, "b": 3.643, "c": 9.79, "beta": 113.37}, "sites": [["Cu", "4i", 0.1583, 0, 0.4432], ["Ni", "4i", 0.3464, 0, 0.1615], ["Se", "4i", -0.0029, 0, 0.2035], ["Se", "4i", 0.3013, 0, 0.9031], ["Se", "4i", 0.3564, 0, 0.4108]], "relaxed_in": "r²SCAN", "starting_structure": "a calculated one from the Alexandria database"}, "values": {"mean_charges_e": {"Cu": 0.43, "Ni": 0.5, "Se": -0.31}, "charges_of_unlike_sites_e": {"Se1": -0.37, "Se2": -0.17, "Se3": -0.4}, "mean_basin_volumes_Å3": {"Cu": 13.1, "Ni": 10.6, "Se": 23.2}}, "ground_state": {"method": "r²SCAN", "program": "our DFT code", "energy_above_hull_meV_per_atom": 55, "magnetic_order": "none"}, "run_times": {"this_property": ["Our DFT code, r²SCAN single point with Bader charges (10 atoms, 540 k-points): 33 s on 16 vCPUs (Intel Xeon)."]}}